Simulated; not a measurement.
{"formula": "BiAlF6", "space_group": "R-3", "property": "phonon spectrum", "method": {"name": "harmonic phonons by finite displacements in r²SCAN", "program": "Our DFT code for the forces and phonopy 4.13 for the interpolation, with our own scripts for the force constants and sums", "known_error": "In our tests of r²SCAN, 11 of 136 crystals with a measured structure had an imaginary mode, and in 7 crystals whose lowest mode was at 20i to 73i cm⁻¹, VASP's lay within 9 cm⁻¹ of it."}, "notes": ["The force constants are from frozen waves at 4 distinct wavevectors, on a superlattice that is at least 10 Å across.", "The LO–TO splitting is from Born charges and ε∞ found by perturbation theory in our DFT code with r²SCAN.", "The optical frequencies at Γ are without the shift of the longitudinal modes.", "The zone's boundary is listed only where a wave doubles the cell.", "The dispersion's lines are in the reciprocal axes of the conventional cell, and run from Γ up to the wave that doubles the primitive cell. A point with * is interpolated, which is least sure for the lowest branches, and can make a real mode imaginary. At ζ = 0 the longitudinal modes have their shift for that direction.", "A negative frequency is an imaginary one.", "Wavevectors q are in the reciprocal axes of the conventional cell.", "The vibrations are calculated without spin–orbit coupling, which can shift them with such heavy atoms.", "The remaining notes are on the crystal's structure and ground state.", "Without spin–orbit coupling, the gap in r²SCAN of a compound of Pb, Bi or Po can be far wider than the real one, as it is in PbTe and Bi₂Te₃.", "With spin–orbit coupling a gap in r²SCAN is usually too narrow, so it needn't be nearer the real one than the gap without."], "caution": "Some of these results are doubtful; see the notes after them.", "values": {"has_imaginary_modes": true, "most_imaginary_frequency_cm-1": -36, "most_imaginary_at": "q = (1/2, 0, 1/2)", "highest_frequency_cm-1": 695, "optical_frequencies_at_gamma_cm-1": [123, 126, 126, 132, 132, 194, 194, 216, 233, 307, 325, 325, 374, 386, 386, 429, 429, 531, 531, 541, 595], "highest_longitudinal_frequency_at_gamma_cm-1": 692, "frequencies_at_zone_boundary_cm-1": {"q = (1/2, 0, 1/2)": [-36, 24, 57, 120, 123, 133, 143, 158, 207, 216, 228, 273, 284, 308, 323, 348, 350, 386, 418, 432, 569, 571, 573, 669], "q = (0, 1/2, 1)": [-9, 29, 39, 107, 111, 122, 130, 135, 182, 199, 207, 229, 284, 306, 332, 388, 400, 423, 428, 517, 539, 541, 557, 582], "q = (0, 0, 3/2)": [10, 42, 42, 125, 125, 128, 128, 158, 190, 223, 223, 291, 311, 311, 314, 344, 344, 405, 409, 409, 568, 568, 578, 695]}, "dispersion_cm-1": {"(ζ, 0, 0)": {"ζ = 0": [0, 0, 0, 123, 126, 126, 132, 160, 194, 216, 229, 233, 307, 325, 325, 374, 386, 407, 429, 429, 531, 541, 595, 666], "ζ = 3/8*": [36, 44, 56, 93, 114, 140, 144, 154, 199, 213, 227, 252, 289, 312, 326, 357, 372, 390, 422, 433, 549, 563, 587, 660], "ζ = 5/8*": [-16, 45, 57, 117, 121, 130, 133, 151, 194, 209, 224, 263, 289, 312, 318, 348, 376, 398, 429, 438, 547, 569, 583, 648], "ζ = 3/4*": [14, 53, 56, 111, 120, 131, 135, 147, 196, 209, 220, 269, 295, 314, 315, 343, 386, 403, 420, 430, 542, 573, 581, 663], "ζ = 9/8*": [44, 47, 55, 107, 121, 130, 136, 139, 201, 214, 216, 275, 305, 313, 319, 362, 368, 399, 411, 422, 551, 555, 592, 682], "ζ = 3/2": [-9, 29, 39, 107, 111, 122, 130, 135, 182, 199, 207, 229, 284, 306, 332, 388, 400, 423, 428, 517, 539, 541, 557, 582]}, "(ζ, ζ, 0)": {"ζ = 0": [0, 0, 0, 123, 126, 126, 132, 160, 194, 216, 229, 233, 307, 325, 325, 374, 386, 407, 429, 429, 531, 541, 595, 666], "ζ = 1/6*": [36, 42, 59, 93, 110, 131, 152, 157, 197, 216, 227, 245, 293, 317, 324, 355, 383, 404, 416, 426, 544, 563, 585, 665], "ζ = 1/4*": [19, 49, 61, 98, 115, 130, 148, 150, 198, 218, 222, 253, 285, 311, 320, 348, 383, 403, 413, 439, 550, 570, 579, 652], "ζ = 1/3*": [22, 45, 59, 104, 120, 125, 133, 142, 193, 215, 218, 246, 282, 313, 317, 362, 389, 409, 410, 464, 552, 563, 576, 624], "ζ = 1/2": [-9, 29, 39, 107, 111, 122, 130, 135, 182, 199, 207, 229, 284, 306, 332, 388, 400, 423, 428, 517, 539, 541, 557, 582]}, "(0, 0, ζ)": {"ζ = 0": [0, 0, 0, 126, 126, 132, 132, 146, 194, 194, 216, 302, 307, 325, 325, 375, 386, 386, 429, 429, 531, 531, 595, 692], "ζ = 3/8*": [29, 29, 35, 120, 120, 134, 134, 138, 198, 198, 217, 297, 310, 323, 323, 379, 380, 380, 424, 424, 538, 538, 592, 692], "ζ = 3/4*": [48, 48, 53, 114, 114, 130, 135, 135, 209, 209, 213, 293, 313, 318, 318, 364, 364, 390, 416, 416, 553, 553, 587, 694], "ζ = 9/8*": [36, 48, 48, 117, 117, 133, 133, 143, 201, 219, 219, 291, 313, 313, 314, 349, 349, 400, 411, 411, 564, 564, 580, 695], "ζ = 3/2": [10, 42, 42, 125, 125, 128, 128, 158, 190, 223, 223, 291, 311, 311, 314, 344, 344, 405, 409, 409, 568, 568, 578, 695]}}, "density_of_states": {"bin_width_cm-1": 40, "percent_of_modes": [4, 8, 7, 13, 3, 10, 3, 10, 5, 8, 9, 2, 0, 6, 7, 1, 2, 0], "percent_imaginary": 0.5}, "mean_frequency_cm-1": null, "zero_point_energy_meV_per_atom": null, "vibrational_entropy_J_per_K_mol_atoms": null, "isochoric_heat_capacity_J_per_K_mol_atoms": null}, "structure": {"cell": {"a": 5.199, "c": 14.19}, "sites": [["Bi", "3a", 0, 0, 0], ["Al", "3b", 0, 0, 0.5], ["F", "18f", 0.0044, 0.2856, 0.5739]], "relaxed_in": "r²SCAN", "starting_structure": "a calculated one from the Alexandria database"}, "ground_state": {"method": "r²SCAN", "program": "our DFT code", "energy_above_hull_meV_per_atom": 52, "magnetic_order": "none"}, "repeats": [{"of": "harmonic phonons", "report": ["Where the record gives no value, any figure that this repeat has for it isn't a value either.", "VASP repeated the harmonic phonons with r²SCAN, on our DFT code's structure, at all its wavevectors. The Born charges and ε∞ are our DFT code's.", "Stability of the harmonic phonons in r²SCAN: there are imaginary modes at 2 of the 4 wavevectors that were calculated. The lowest mode is 35i cm⁻¹ at q = (1/2, 0, 1/2). It has 66% of its kinetic energy on F and 34% on Bi. F moves furthest. So the crystal would distort at 0 K, unless zero-point motion prevents it. Heat can make such a structure stable, which harmonic phonons can't show. Here q is in the reciprocal axes of the conventional cell.", "At Γ the optical modes are at 123, 126 (×2), 132 (×2), 195 (×2), 216, 235, 307, 325 (×2), 376, 389 (×2), 434 (×2), 536 (×2), 547 and 599 cm⁻¹. That is without the field of a longitudinal wave, with which the highest is 697 cm⁻¹. The whole spectrum's top is 698 cm⁻¹.", "On the zone's boundary, where a wave doubles the cell, the lowest mode at each point is 35i cm⁻¹ at q = (1/2, 0, 1/2), 6i cm⁻¹ at q = (0, 1/2, 1) and 10 cm⁻¹ at q = (0, 0, 3/2).", "The following don't count as values, since they need every mode to be real. With every imaginary mode, which is 0.4% of all, taken as a real one of the same size, the sums over the zone give a mean frequency of 290 cm⁻¹, a zero-point energy of 53.9 meV per atom, and at 298 K an entropy of 25.9 and a heat capacity of 20.5 J/(K·mol of atoms). The lowest gap in the spectrum runs from 63 to 87 cm⁻¹.", "For this check both codes moved the atoms by about 0.025 Å, and not the first run's 0.003, so our test by energy that the electrons kept their state is looser. VASP's energy at rest isn't tested, since the codes' energies can't be compared.", "VASP repeated the forces on our DFT code's structure. VASP finds a mode of 35i cm⁻¹ at q = (1/2, 0, 1/2), so it gives no value that needs every mode to be real."], "run_times": {"this_calculation": ["Our DFT code, r²SCAN single point, 42 runs: from 11 s (8 atoms, 128 k-points) to 29 s (16 atoms, 64 k-points) on 4 vCPUs (AMD EPYC), summing to 14 min.", "phonopy, phonon spectrum and thermal properties from given force constants (8 atoms): 5 s on 4 vCPUs (AMD EPYC)."]}}], "notes_on_the_results": {"notes": ["There are imaginary modes at 2 of the 4 wavevectors that were calculated. The lowest calculated mode is 36i cm⁻¹ at q = (1/2, 0, 1/2). It has 68% of its kinetic energy on F and 32% on Bi. F moves furthest. So the crystal would distort at 0 K, unless zero-point motion prevents it. Heat can make such a structure stable, which harmonic phonons can't show.", "The sums over the modes don't count as values, since they need every mode to be real. With every imaginary mode, which is 0.5% of all, taken as a real one of the same size, the sums over the zone give a mean frequency of 288 cm⁻¹, a zero-point energy of 53.5 meV per atom, and at 298 K an entropy of 26.0 and a heat capacity of 20.6 J/(K·mol of atoms). The lowest gap in the spectrum runs from 63 to 87 cm⁻¹."]}, "run_times": {"this_property": ["Our DFT code, r²SCAN single point, 43 runs: from 6 s (8 atoms, 128 k-points) to 18 s (16 atoms, 64 k-points) on 4 vCPUs (AMD EPYC), summing to 11 min.", "Our DFT code, r²SCAN DFPT permittivity and Born charges with their ground state (8 atoms, 98 k-points, further k-points of its own for the field's response): 9 s on 16 vCPUs (AMD EPYC).", "phonopy, phonon spectrum and thermal properties from given force constants (8 atoms): 4 s on 4 vCPUs (AMD EPYC).", "phonopy, phonon density of states from given force constants (8 atoms): 3 s on 4 vCPUs (AMD EPYC).", "phonopy, phonon dispersion from given force constants (8 atoms): 2 s on 4 vCPUs (AMD EPYC).", "Together these used 45 vCPU-minutes."]}}